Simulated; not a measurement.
{"formula": "Ca4TaN4", "space_group": "P-1", "property": "refractive index and optical absorption", "method": {"name": "r²SCAN by independent particles, moved to HSE06's gap, without excitons, local fields, phonons or spin–orbit coupling", "program": "dft", "known_error": "We have no test on magnets, and in our tests on 54 other crystals with direct gaps over 1.2 eV, it missed the refractive index measured below the gap by 3% on average."}, "notes": ["In a magnet one shift for all transitions is crude, and those within an ion's own shell, which colour many such crystals, are missing.", "The onsets share the error of HSE06's gap. We have no test on such magnets, and in our tests on 44 magnetic insulators of 3d metals HSE06 missed the measured gap by 0.7 eV on average.", "The remaining notes are on the crystal's structure and ground state.", "r²SCAN can choose the wrong magnetic order, or give one to a crystal that really has none."], "caution": "Some of these results are doubtful; see the notes after them.", "structure": {"cell": {"a": 6.036, "b": 6.044, "c": 9.164, "alpha": 72.17, "beta": 82.17, "gamma": 69.2}, "sites": [["Ca", "2i", 0.2401, 0.4537, 0.1017], ["Ca", "2i", 0.2565, 0.8832, 0.3044], ["Ca", "2i", 0.2377, 0.2637, 0.5125], ["Ca", "2i", 0.2554, 0.0336, 0.9198], ["Ta", "2i", 0.2809, 0.6512, 0.7386], ["N", "2i", 0.0256, 0.7872, 0.8766], ["N", "2i", 0.166, 0.6602, 0.5489], ["N", "2i", 0.4728, 0.3278, 0.8709], ["N", "2i", 0.4817, 0.8631, 0.7017]], "relaxed_in": "r²SCAN", "starting_structure": "a calculated one from the Open Quantum Materials Database"}, "values": {"refractive_index_at_long_wavelengths": 2.63, "electronic_permittivity": 6.91, "refractive_index_at_589_nm": 2.28, "refractive_index_at_589_nm_by_polarisation": {"at 9° from c": 2.17, "at 32° from a": 2.3, "at 17° from b": 2.38}, "birefringence_at_long_wavelengths": 0.132, "birefringence_at_589_nm": 0.211, "abbe_number": null, "onset_of_direct_absorption_at_1_per_μm_eV": 1.1, "onset_above_band_gap_eV": 0.14, "onset_of_direct_absorption_at_10_per_μm_eV": 1.43, "direct_absorption_at_589_nm_per_μm": 7.9, "efficiency_of_an_ideal_solar_cell_0.5_μm_thick_by_direct_absorption_percent": 27.5}, "ground_state": {"method": "r²SCAN", "program": "dft", "energy_above_hull_meV_per_atom": 0, "magnetic_order": "antiferromagnetic"}, "notes_on_the_results": {"notes": ["Every transition is moved up by 0.38 eV, which makes the least direct gap 0.97 eV, as in HSE06. That is also its band gap, to within 0.02 eV.", "The transition across r²SCAN's least direct gap is forbidden or nearly so: its Kane energy 2|p|²/m is under 0.01 eV. No transition at that point up to 3.0 eV higher has a mean Kane energy of 1 eV.", "Some polarisation reaches 1 per μm at 1.05 eV, and at 1.25 eV all of them do, a spread of 0.20 eV. The first polarisation lies at 40° from a and the last at 52° from c, 85° apart.", "Up to 8 eV, the mean ε₂, smoothed by 0.1 eV, has peaks of 4.8 at 1.6 eV and 6.2 at 5.7 eV.", "Light of 589 nm lies above the direct gap, so the index there is the real part of a complex one, which we haven't tested and which can change fast with the wavelength. The mean index rises by 0.3043 from 656 to 486 nm, for an Abbe number of 4.2, which doesn't count, since the crystal absorbs at or near those wavelengths.", "The mean indices, the absorption, its onsets and the efficiency are from n and k averaged over the three principal polarisations, whose permittivities are the eigenvalues of the complex tensor. The electronic permittivity is the mean of those eigenvalues in the static limit, and so needn't be the mean index squared. At 589 nm the three polarisations have indices of 2.22, 2.25 and 2.38, and coefficients 4πk/λ of 9.6, 6.8 and 7.4 per μm. The principal polarisations aren't all linear here, so their indices differ from those of linear ones, which give the birefringence. The onsets that are given for single polarisations are for linear ones, which needn't be these. Where the polarisations differ much, a real film or powder can be far from their mean, depending on its grains' size and orientation.", "Sunlight (AM1.5G) offers 50.5 mA/cm² above the band gap of 0.96 eV, of which a film 500 nm thick on a mirror, with no reflection at its front, absorbs 44.8. With only the radiative loss of a perfect absorber with that gap, a film's efficiency would be 27.5%.", "The remaining notes are on the crystal's structure and ground state.", "Each spin is spread over several atoms or lies between them. The spin density's absolute value adds up to 0.89 μB per formula unit, and the moments within atomic spheres, without their signs, to 0.18. The state that counts as parallel spins has a net moment of 1.00 μB per formula unit.", "Another opposed order of its spins, which wasn't relaxed, may lie as low, and would have somewhat different moments and bands."]}, "run_times": {"this_property": ["HSE06 single point with band energies (36 atoms, 16 k-points, bands at 5 k-points, spin-polarised): 1.9 min on 32 vCPUs (Intel Xeon).", "PBEsol+U single point (36 atoms, 6 k-points, spin-polarised): 39 s on 4 vCPUs (Intel Xeon).", "HSE06 single point (36 atoms, 16 k-points, spin-polarised): 12 min on 32 vCPUs (Intel Xeon).", "r²SCAN single point with independent-particle optics, 2 runs (36 atoms, 72 k-points, spin-polarised): 3.9 min (1 k-point for the optics, 148 empty bands) and 1.7 h (221 empty bands, k·p interpolation between the k-points) on 16 vCPUs (Intel Xeon).", "Together these used 37 vCPU-hours."]}}